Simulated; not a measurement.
{"formula": "C6H6KNaO7", "space_group": "P-1", "property": "band gap", "method": {"name": "HSE06, without phonons or spin–orbit coupling, but for the values that name the coupling", "program": "dft"}, "notes": ["HSE06's band edges were sought on its k-mesh, at points where the ground state's bands lie at or near their edges, and where its own levels pointed to a narrower gap. So a place that symmetry doesn't fix is usually taken from those bands, and is only rough.", "Coordinates of k are in the reciprocal axes of the conventional cell."], "caution": "The crystal's structure or ground state is in some doubt; see the notes after the results.", "structure": {"cell": {"a": 5.808, "b": 8.194, "c": 10.039, "alpha": 72.94, "beta": 76.57, "gamma": 71.22}, "sites": [["K", "2i", 0.1904, 0.2036, 0.7125], ["Na", "2i", 0.2645, 0.8768, 0.5531], ["H", "1a", 0, 0, 0], ["H", "1h", 0.5, 0.5, 0.5], ["H", "2i", 0.0928, 0.5966, 0.6584], ["H", "2i", 0.2002, 0.3861, 0.0022], ["H", "2i", 0.412, 0.6375, 0.8305], ["H", "2i", 0.3655, 0.558, 0.0981], ["H", "2i", 0.4351, 0.2019, 0.0668], ["C", "2i", 0.0892, 0.1518, 0.107], ["C", "2i", 0.2143, 0.3456, 0.2229], ["C", "2i", 0.2431, 0.275, 0.0933], ["C", "2i", 0.2517, 0.1899, 0.354], ["C", "2i", 0.4079, 0.533, 0.3073], ["C", "2i", 0.4046, 0.451, 0.1916], ["O", "2i", 0.0259, 0.5385, 0.7525], ["O", "2i", 0.0421, 0.8975, 0.7818], ["O", "2i", 0.1114, 0.1044, 0.9919], ["O", "2i", 0.0817, 0.1971, 0.4588], ["O", "2i", 0.3541, 0.6947, 0.2919], ["O", "2i", 0.4451, 0.0663, 0.349], ["O", "2i", 0.4796, 0.419, 0.4222]], "relaxed_in": "r²SCAN+rVV10", "starting_structure": "a measured one from the Crystallography Open Database"}, "values": {"band_gap_eV": 6.5, "gap_type": "indirect", "valence_top_at": "near k = (0.19, 0.5, 0.37)", "conduction_bottom_at": "zone-boundary point k = (0.5, 0.5, 0)", "least_direct_gap_eV": 6.54, "least_direct_gap_at": "near k = (0.36, 0.53, 0.2)", "band_gap_with_spin_orbit_eV": 6.5}, "ground_state": {"method": "r²SCAN+rVV10", "program": "dft", "energy_above_hull_meV_per_atom": 121, "band_gap_eV": 5.15, "magnetic_order": "none"}, "notes_on_the_results": {"notes": ["Spin–orbit coupling doesn't change the gap in r²SCAN on this structure, and so is taken not to change HSE06's.", "The remaining notes are on the crystal's structure and ground state.", "Its volume ends 5% smaller than in the measured structure from which it began."], "on_the_method": {"known_error": "In our tests on 19 crystals other than halides to which it gave over 6 eV, HSE06 missed the measured gap, mostly an edge of absorption, by 0.65 eV on average, and was usually too narrow."}}, "run_times": {"this_property": ["HSE06 single point with band energies (42 atoms, 18 k-points, bands at 8 k-points): 41 s on 16 vCPUs (AMD EPYC).", "r²SCAN single point, 2 runs (42 atoms): 10 s (24 k-points) and 21 s (105 k-points) on 16 vCPUs (AMD EPYC).", "r²SCAN single point with band energies, 3 runs (42 atoms, 24 k-points): from 13 s (bands at 30 k-points) to 20 s (bands at 75 k-points) on 16 vCPUs (AMD EPYC), summing to 52 s.", "r²SCAN+SOC single point with band energies (42 atoms, 24 k-points, with a search for the band edges over many further k-points): 29 s on 16 vCPUs (AMD EPYC).", "Together these used 41 vCPU-minutes.", "Of these, the runs added for a study of the band edges with spin–orbit coupling (methods run: r²SCAN, r²SCAN+SOC) used 30 vCPU-minutes.", "A calculation may also rest on runs that weren't added for it."]}}